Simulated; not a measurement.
{"formula": "CeYCu2O2Te2", "space_group": "P4mm", "property": "Bader charges", "method": {"name": "r²SCAN, with Bader's analysis of the density", "program": "our DFT code", "known_error": "In our tests on over 100 crystals, our DFT code's and VASP's mean charges of an element differed by 0.01 e in the median, and by about 0.3 e at most, in perchlorates, where our DFT code's match a calculation with all the electrons."}, "notes": ["A Bader charge is not an oxidation state: in a salt it's usually smaller, and in an alloy it also counts how the atoms share the space.", "Our own script averages the atoms' charges, and gives any maximum of the density on a bond between two like atoms of a non-metal or metalloid to those atoms.", "The values leave out spin–orbit coupling.", "The remaining notes are on the crystal's structure and ground state.", "r²SCAN leaves the 4f electron of trivalent Ce at the Fermi level, which can make an insulator a metal. A partly filled 4f shell has several states in r²SCAN, and a calculation can end in one that is up to 0.1 eV per atom above the lowest.", "Beside the open 4f shell of trivalent Ce, Eu or Yb, the gap in r²SCAN usually opens at the 4f levels, and was 4 to 8 times too narrow in our tests on five oxides.", "r²SCAN can choose the wrong magnetic order, or give one to a crystal that really has none."], "caution": "The crystal's structure or ground state is in some doubt; see the notes after the results.", "structure": {"cell": {"a": 4.062, "c": 9.373}, "sites": [["Ce", "1a", 0, 0, 0], ["Y", "1b", 0.5, 0.5, 0.2384], ["Cu", "2c", 0.5, 0, 0.6213], ["O", "2c", 0.5, 0, 0.1294], ["Te", "1a", 0, 0, 0.4399], ["Te", "1b", 0.5, 0.5, 0.8013]], "relaxed_in": "r²SCAN", "starting_structure": "a calculated one from the Open Quantum Materials Database"}, "values": {"mean_charges_e": {"Ce": 1.97, "Y": 2.15, "Cu": 0.24, "O": -1.39, "Te": -0.9}, "mean_basin_volumes_Å3": {"Ce": 18.9, "Y": 14.3, "Cu": 14.4, "O": 13.3, "Te": 33.0}}, "ground_state": {"method": "r²SCAN", "program": "our DFT code", "energy_above_hull_meV_per_atom": 37, "magnetic_order": "antiferromagnetic", "kind_of_order_is_decided_in_this_method": false}, "notes_on_the_results": {"notes": ["The remaining notes are on the crystal's structure and ground state.", "The magnetic order is undecided, since the states that were compared may fill their orbitals differently."]}, "run_times": {"this_property": ["Our DFT code, r²SCAN single point with Bader charges (16 atoms, 120 k-points, spin-polarised): 54 s on 16 vCPUs (Intel Xeon)."]}}